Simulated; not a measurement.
{"formula": "Sn4Bi", "space_group": "P2_1/c", "property": "band gap", "method": {"name": "HSE06, without phonons or spin–orbit coupling, but for the values that name the coupling", "program": "dft", "known_error": "In our tests HSE06 closed several narrow gaps, of up to 0.3 eV, and an optical one of 0.75 eV. A zero can also be false where the real crystal has a lower symmetry."}, "structure": {"cell": {"a": 6.696, "b": 6.991, "c": 6.953, "beta": 118.34}, "sites": [["Sn", "4e", 0.2188, 0.0891, 0.682], ["Sn", "4e", 0.3832, 0.7049, 0.9352], ["Bi", "2a", 0, 0, 0]], "relaxed_in": "r²SCAN+rVV10", "starting_structure": "a calculated one from the Alexandria database"}, "values": {"band_gap_eV": 0.0, "band_gap_with_spin_orbit_eV": 0.0}, "ground_state": {"method": "r²SCAN+rVV10", "program": "dft", "energy_above_hull_meV_per_atom": 129, "band_gap_eV": 0.0, "band_gap_with_spin_orbit_eV": 0.0, "magnetic_order": "none"}, "notes_on_the_results": {"notes": ["When HSE06 is made self-consistent with spin–orbit coupling, there is still no gap."]}, "run_times": {"this_property": ["HSE06 single point with band energies (10 atoms, 64 k-points, bands at 10 k-points): 87 s on 16 vCPUs (Intel Xeon).", "r²SCAN+SOC single point with band energies (10 atoms, 90 k-points, with a search for the band edges over many further k-points): 63 s on 16 vCPUs (Intel Xeon).", "HSE06+SOC single point with band energies (10 atoms, 64 k-points, bands at 2 k-points): 5.0 min on 32 vCPUs (Intel Xeon).", "r²SCAN single point (10 atoms, 32 k-points): 10 s on 4 vCPUs (Intel Xeon).", "r²SCAN single point (10 atoms, 300 k-points): 18 s on 16 vCPUs (Intel Xeon).", "r²SCAN single point with band energies (10 atoms, 180 k-points, bands at 218 k-points): 8 s on 16 vCPUs (AMD EPYC).", "Together these used 3.5 vCPU-hours."]}}